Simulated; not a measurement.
{"formula": "Ba2GdMoO6", "space_group": "C2/m", "property": "relaxed structure and formation energy", "method": {"name": "r²SCAN+U (U = 2.7 eV on Mo)", "program": "dft", "known_error": "On oxides and halides with a U in our tests, it missed measured formation enthalpies by 0.03 eV per atom and volumes by 1% on average. Its competing phases and elements may have used any of our builds. Put on one zero, their energies agreed within 0.13 meV per atom in nine of ten, but about one magnetic run in fifty ended in another state."}, "notes": ["A learned potential took the relaxation's first steps, and DFT finished it. No distortion of lower symmetry was looked for, except any that an order of spins or orbitals brings, so the crystal may be unstable against one.", "The hull is built from a list of measured and predicted phases of these elements, in the same method. Most of those were relaxed by a learned potential and then loosely by DFT, which in a few left the potential's cell as it was.", "The energies of the metals with a U, and of O₂, F₂ and Cl₂, each have a shift that is fitted to measured formation enthalpies.", "A label such as O1 counts that element's sites, in the structure's order.", "The formation energy is relative to bcc Ba, ferromagnetic hcp Gd, Mo's fitted energy and O₂'s fitted energy.", "Its gap is called direct or indirect in the zone of the magnetic cell, which is twice as large as the crystal's primitive cell and folds its bands.", "The gap in r²SCAN+U may be too narrow, but a U on Mo or W can also open a gap in a crystal that is really a metal.", "r²SCAN+U can choose the wrong magnetic order, or give one to a crystal that really has none."], "caution": "Some of these results are doubtful; see the notes after them.", "structure": {"cell": {"a": 8.336, "b": 8.566, "c": 5.948, "beta": 134.45}, "sites": [["Ba", "4g", 0, 0.2516, 0], ["Gd", "2c", 0, 0, 0.5], ["Mo", "2d", 0, 0.5, 0.5], ["O", "4h", 0, 0.2642, 0.5], ["O", "4i", 0.2419, 0, 0.438], ["O", "4i", 0.2963, 0, 0.0289]], "relaxed_in": "r²SCAN+U (U = 2.7 eV on Mo)", "before_relaxation": {"source": "a calculated one from the Materials Project", "space_group": "P-1", "cell": {"a": 6.042, "b": 6.054, "c": 6.058, "alpha": 119.58, "beta": 119.48, "gamma": 90.67}, "sites": [["Ba", "2i", 0.2533, 0.7517, 0.5027], ["Gd", "1a", 0, 0, 0], ["Mo", "1e", 0.5, 0.5, 0], ["O", "2i", 0.2411, 0.7131, 0.9911], ["O", "2i", 0.2763, 0.2652, 0.5264], ["O", "2i", 0.2866, 0.24, 0.987]]}}, "values": {"formation_energy_eV_per_atom": -3.041, "energy_above_hull_meV_per_atom": 0, "band_gap_eV": 0.87, "gap_is_direct": false, "least_direct_gap_eV": 0.91, "density_g_per_cm3": 6.83, "volume_Å3_per_atom": 15.16, "magnetic_order": "antiferromagnetic", "kind_of_order_is_decided_in_this_method": true, "net_moment_μB_per_formula_unit": 0.0, "dimensions_of_bonding": 3, "is_polar": false, "nearest_neighbours_Å": {"Mo–O": 1.91, "Gd–O": 2.26, "Ba–O": 2.8}, "neighbours": {"Ba": "12 O at 2.80 to 3.20 Å [BaO₁₂ cuboctahedron]", "Gd": "6 O (4 at 2.26 and 2 at 2.29 Å) [GdO₆ octahedron]", "Mo": "6 O (2 at 1.91 and 4 at 2.02 Å) [MoO₆ octahedron]", "O1": "1 Mo at 2.02 Å, 1 Gd at 2.26 Å and 4 Ba at 2.98 Å", "O2": "1 Mo at 1.91 Å, 1 Gd at 2.29 Å and 4 Ba (2 at 2.85 and 2 at 3.20 Å)", "O3": "1 Mo at 2.02 Å, 1 Gd at 2.26 Å and 4 Ba (2 at 2.80 and 2 at 3.19 Å)"}, "shortest_distances_of_other_pairs_Å": {"Ba–Mo": 3.66, "Ba–Gd": 3.66}, "lowest_mixture_of_other_formulas": [{"formula": "Ba3Gd2MoO9", "space_group": "C2/c", "share_of_atoms": 0.5, "formation_energy_eV_per_atom": -3.141, "structure_is_by_analogy": true}, {"formula": "Ba3GdMo2O9", "space_group": "Cm", "share_of_atoms": 0.5, "formation_energy_eV_per_atom": -2.904, "structure_is_by_analogy": true}], "energy_above_that_mixture_meV_per_atom": -18}, "notes_on_the_results": {"notes": ["The crystal's relaxation began in space group P-1 with 10 atoms in the primitive cell, and ended within 0.03 Å of the higher symmetry of space group C2/m.", "Through its 12 O, Ba shares faces with 6 Ba, 4 Gd and 4 Mo, and corners with 12 Ba. Through its 6 O, Gd shares faces with 8 Ba, and corners with 6 Mo. Through its 6 O, Mo shares faces with 8 Ba, and corners with 6 Gd.", "Another structure of this formula, one from the Materials Project in space group P-1, is level with the crystal, and has nearly the same volume.", "Occupations of the d shells' natural orbitals, out of 1 for each spin, with U = 2.7 eV on Mo: Mo, majority 0.97, 0.41, 0.38, 0.33 × 2 and minority 0.39, 0.38, 0.29, 0.28, 0.24.", "The electrons with a U may settle in several states, and this is the lowest that a search found in this cell."]}, "run_times": {"relaxation_and_ground_state": ["r²SCAN+U single point, 4 runs (spin-polarised): from 13 s (20 atoms, 24 k-points, light settings) to 26 s (10 atoms, 4×4×4 k-mesh) on 4 vCPUs (AMD EPYC), summing to 70 s.", "r²SCAN+U single point, 15 runs (spin-polarised): from 7 s (10 atoms, 5×5×5 k-mesh, light settings) to 21 s (20 atoms, 72 k-points, light settings) on 16 vCPUs (AMD EPYC), summing to 3.4 min.", "r²SCAN+U search for the lowest filling of the orbitals, 2 runs (spin-polarised, light settings): 14 s (20 atoms, 8 k-points) and 5.1 min (10 atoms, 3×3×3 k-mesh) on 4 vCPUs (AMD EPYC).", "r²SCAN+U relaxation, 4 runs (spin-polarised): from 27 s (10 atoms, 294 k-points, 2 steps) to 64 s (20 atoms, 64 k-points, 10 steps) on 16 vCPUs (AMD EPYC), summing to 3.0 min.", "r²SCAN+U single point with band energies, 2 runs (20 atoms, 147 k-points, spin-polarised): 28 s (bands at 36 k-points) and 49 s (bands at 243 k-points) on 16 vCPUs (AMD EPYC).", "Together these used 2.5 vCPU-hours."]}}